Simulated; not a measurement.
{"formula": "Cs2UCd2As4", "space_group": "C2/m", "property": "Bader charges", "method": {"name": "r²SCAN+rVV10, with Bader's analysis of the density", "program": "our DFT code", "known_error": "In our tests on over 100 crystals, our DFT code's and VASP's mean charges of an element differed by 0.01 e in the median, and by about 0.3 e at most, in perchlorates, where our DFT code's match a calculation with all the electrons."}, "notes": ["Sites are numbered by element in the order of the structure's list, and are given only where an element's atoms differ by 0.05 e or more.", "A Bader charge is not an oxidation state: in a salt it's usually smaller, and in an alloy it also counts how the atoms share the space.", "Our own script averages the atoms' charges, and gives any maximum of the density on a bond between two like atoms of a non-metal or metalloid to those atoms.", "The values leave out spin–orbit coupling.", "The remaining notes are on the crystal's structure and ground state.", "A partly filled 5f shell has several states in r²SCAN, and a calculation can end in one that is up to 0.1 eV per atom above the lowest, with another gap and another ranking of the magnetic orders.", "The ground state's moments on uranium are the spins alone, without the orbital moments that spin–orbit coupling brings. The real moments on uranium, and their order, may be quite different, or they may vanish.", "The ground state's band edges weren't searched for again with spin–orbit coupling, so its gap with that may be too wide. The ground state's two gaps alone don't show whether spin–orbit coupling has inverted the bands.", "With spin–orbit coupling a gap in r²SCAN+rVV10 is usually too narrow, unless the bands are inverted, so it needn't be nearer the real one than the gap without.", "r²SCAN+rVV10 can choose the wrong magnetic order, or give one to a crystal that really has none."], "caution": "The crystal's structure or ground state is in some doubt; see the notes after the results.", "structure": {"cell": {"a": 15.449, "b": 4.326, "c": 8.472, "beta": 107.1}, "sites": [["Cs", "4i", 0.1343, 0, 0.5656], ["U", "2a", 0, 0, 0], ["Cd", "4i", 0.3251, 0, 0.0194], ["As", "4i", 0.1866, 0, 0.1715], ["As", "4i", 0.4953, 0, 0.209]], "relaxed_in": "r²SCAN+rVV10", "starting_structure": "a calculated one from the Alexandria database"}, "values": {"mean_charges_e": {"Cs": 0.74, "U": 1.68, "Cd": 0.39, "As": -0.99}, "charges_of_unlike_sites_e": {"As1": -0.95, "As2": -1.02}, "mean_basin_volumes_Å3": {"Cs": 38.1, "U": 20.8, "Cd": 20.8, "As": 33.0}}, "ground_state": {"method": "r²SCAN+rVV10", "program": "our DFT code", "energy_above_hull_meV_per_atom": 72, "magnetic_order": "antiferromagnetic"}, "notes_on_the_results": {"notes": ["The remaining notes are on the crystal's structure and ground state.", "In r²SCAN+rVV10, a gap as narrow as this crystal's is often half the real one, or less.", "Spin–orbit coupling takes the ground state's largest spin moment from 0.41 to 0.16 μB."]}, "run_times": {"this_property": ["Our DFT code, r²SCAN+rVV10 single point with Bader charges (18 atoms, 96 k-points, spin-polarised): 4.8 min on 16 vCPUs (Intel Xeon)."]}}